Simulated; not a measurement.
{"formula": "LiInSn2Br6", "space_group": "R3", "property": "effective masses", "method": {"name": "r²SCAN+rVV10 without spin–orbit coupling or phonons, as the bare bands' conductivity masses, averaged over each edge's carriers at 300 K", "program": "The DFT code and BoltzTraP2 26.3.1", "known_error": "In our tests against HSE06 with spin–orbit coupling, r²SCAN's mean masses were 8% off for the electrons of 12 semiconductors and 13% off for the holes of nine, which were mostly too light."}, "notes": ["A carrier's mass is the harmonic mean over directions.", "The distance to the next band is the least at one k-point, among the states within 0.1 eV of the edge.", "Spin–orbit coupling on its heavy atoms can change the masses markedly.", "Coordinates of k are in the reciprocal axes of the conventional cell.", "The remaining notes are on the crystal's structure and ground state.", "The gap of a halide in r²SCAN+rVV10 is typically 25 to 35% too narrow, by our tests.", "With spin–orbit coupling a gap in r²SCAN+rVV10 is usually too narrow, so it needn't be nearer the real one than the gap without."], "caution": "Some of these results are doubtful; see the notes after them.", "values": {"electron_mass_mₑ": 0.7, "electron_masses_by_direction_mₑ": {"in the ab plane": 0.69, "along c": 0.72}, "electron_density_of_states_mass_mₑ": 0.77, "effective_density_of_conduction_states_at_300_K_per_cm3": 1.7e+19, "conduction_bottom_at": "Γ", "distance_to_the_next_conduction_band_eV": 0.03, "hole_mass_mₑ": 0.47, "hole_masses_by_direction_mₑ": {"in the ab plane": 0.46, "along c": 0.47}, "hole_density_of_states_mass_mₑ": 0.44, "effective_density_of_valence_states_at_300_K_per_cm3": 7.3e+18, "valence_top_at": "Γ", "distance_to_the_next_valence_band_eV": 0.75}, "structure": {"cell": {"a": 7.286, "c": 21.149}, "sites": [["Li", "3a", 0, 0, 0], ["In", "3a", 0, 0, 0.4826], ["Sn", "3a", 0, 0, 0.1884], ["Sn", "3a", 0, 0, 0.6684], ["Br", "9b", 0.0295, 0.3224, 0.9227], ["Br", "9b", 0.0443, 0.7035, 0.742]], "relaxed_in": "r²SCAN+rVV10", "starting_structure": "a calculated one from the Alexandria database"}, "ground_state": {"method": "r²SCAN+rVV10", "program": "dft", "energy_above_hull_meV_per_atom": 69, "magnetic_order": "none"}, "notes_on_the_results": {"notes": ["With spin–orbit coupling the conduction bottom is at a point near k = (0, 0, 0.25), so the electrons' masses may differ from these."]}, "run_times": {"this_property": ["r²SCAN+rVV10 single point with band energies, 6 runs (10 atoms, 50 k-points): from 7 s (bands at 35 k-points) to 13 s (bands at 320 k-points) on 16 vCPUs, summing to 59 s.", "BoltzTraP2, band interpolation and Boltzmann transport (10 atoms, 4 bands, 554 irreducible k-points): 15 s on 4 vCPUs (AMD EPYC).", "Together these used 17 vCPU-minutes."]}}